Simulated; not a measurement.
{"formula": "Zr3O3N2", "space_group": "Cm", "property": "point defect", "of": {"defect": "Nb on Zr's site", "site": ["Zr", "2a", 0.665, 0, 0.1903]}, "method": {"name": "r²SCAN supercell at one k-point, searched from several starting structures in PBEsol, relaxed in VASP, given its energies by single points in our DFT code, corrected for its size, and set against HSE06's band edges", "program": "VASP 6.6.1 for the supercells' structures, with our DFT code for their energies, our DFT code for the band edges and the permittivity, and pydefect 0.10.1 for the correction", "known_error": "Twenty donors' levels were 0.15 eV from measured ones on average, but the seven deeper than 0.1 eV were 0.4 off and the worst 1.4; formation energies were 0.5 eV off for Schottky and Frenkel pairs, nearly all in halides, and a like calculation of neutral oxygen vacancies was 0.8 eV off. All those tests but the oxygen vacancies' had VASP's energies for the supercells, and not our DFT code's. The cells weren't relaxed again in our DFT code, which would usually change the energies only slightly. A capture's relaxation and emission peak are more sensitive to that."}, "notes": ["The remaining notes are on the crystal's structure and ground state.", "The gap in r²SCAN is typically 20 to 30% too narrow, by our tests."], "caution": "Some of these results are doubtful; see the notes after them.", "structure": {"cell": {"a": 10.599, "b": 4.053, "c": 10.655, "beta": 90.39}, "sites": [["Zr", "2a", 0, 0, 0], ["Zr", "2a", 0.0025, 0, 0.3707], ["Zr", "2a", 0.0473, 0, 0.6823], ["Zr", "2a", 0.665, 0, 0.1903], ["Zr", "2a", 0.7147, 0, 0.4939], ["Zr", "2a", 0.7173, 0, 0.8711], ["O", "2a", 0.5504, 0, 0.0058], ["O", "2a", 0.6104, 0, 0.6866], ["O", "2a", 0.8093, 0, 0.046], ["O", "2a", 0.8124, 0, 0.3187], ["O", "2a", 0.8975, 0, 0.8155], ["O", "2a", 0.9018, 0, 0.5503], ["N", "2a", 0.0934, 0, 0.1785], ["N", "2a", 0.1531, 0, 0.8607], ["N", "2a", 0.1578, 0, 0.516], ["N", "2a", 0.5596, 0, 0.3595]], "relaxed_in": "r²SCAN", "starting_structure": "a calculated one from the Materials Project"}, "values": {"host_band_gap_eV": 3.88, "stable_charges": [1, 0, -1, -3], "transition_levels": [{"charges": "+1/0", "above_valence_band_eV": 3.09, "below_conduction_band_eV": 0.79, "kind": "electron localised at the defect"}, {"charges": "0/-1", "above_valence_band_eV": null, "below_conduction_band_eV": null}, {"charges": "-1/-3", "above_valence_band_eV": 3.77, "below_conduction_band_eV": 0.11}], "formation_energy_with_fermi_level_at_valence_band_top_eV": {"+1": -1.51, "0": 1.58, "-1": 5.22, "-2": 9.13, "-3": 12.76}, "formation_energy_with_fermi_level_in_mid_gap_eV": 0.43, "growth_for_these_energies": {"favours_the_defect": "most", "chemical_potentials_from_elements_at_0_K_eV": {"Nb": -1.63, "Zr": -2.9}, "in_equilibrium_with": ["N₂ gas at 1000 K and 1 bar", "solid ZrO₂ from the Materials Project", "solid Zr₂ON₂ from the Materials Project", "solid NbN from the Materials Project"]}, "unpaired_electrons": {"+1": 0, "0": 1, "-1": 2, "-3": 0}, "capture_of_a_carrier": {"charge_before": 0, "captures": "hole", "zero_phonon_line_eV": 3.09, "relaxation_energy_eV": 0.67, "mean_phonon_energy_meV": 80, "huang_rhys_factor": 8.3, "classical_barrier_to_nonradiative_capture_eV": 2.2, "emission_peak_if_radiative_eV": 2.42, "emission_width_at_300_K_eV": 0.57}}, "ground_state": {"method": "r²SCAN", "program": "our DFT code", "energy_above_hull_meV_per_atom": 3, "magnetic_order": "none"}, "notes_on_the_results": {"notes": ["Charges from +1 to −3 were calculated, in a supercell of 80 atoms whose images lie 10.6 Å apart. There, at one mean-value k-point, away from Γ, VASP relaxed 23 defect structures with PBEsol, and then, with r²SCAN, the best at each charge that the defect held. A relaxation stops, often at its first step in the second functional, once it is predicted to gain under 4 meV more in the first or 8 meV in the second, and that gain is counted. One that runs out of steps may have up to 50 meV left. The size correction (after Kumagai and Oba) uses a static permittivity of 13 to 25 by axis. Of three sites it is on the one that is lowest at a charge of +1, by 0.22 and 0.34 eV in PBEsol. Its other charges were started only there, and on another site its levels may differ. Of the six sites that Zr has, only three were calculated.", "Aligned by the mean electrostatic potential, HSE06's valence-band top lies 0.50 eV below r²SCAN's, and its conduction-band bottom 0.30 eV above r²SCAN's, whose gap is 3.08 eV with the supercell's settings. Unless it is said below, a deep level stays put while those edges move, so its depth changes by that edge's shift.", "The formation energies and levels are from single points in our DFT code with r²SCAN, at the same k-point, on the structures that VASP relaxed: the perfect cell's and the defect's at charges of +1, 0, −1, −2 and −3, and also as the trapped electron distorts it. The elements' energies are our DFT code's too, as the chemical potentials are. The structures, the spins, the orbitals that decide which states count and the relaxation that follows a capture are VASP's. So are r²SCAN's own gap and band edges above.", "At the level (+1/0) the electron is localised on a single Nb (one with 3 N and 3 O neighbours). Its energy is taken from the orbital that it fills, in the distorted cell with that orbital empty, since r²SCAN would spread it out, and moves with the conduction-band bottom from r²SCAN to HSE06. The level (0/−1) isn't settled, since if the localised electron comes out too deep, it comes out too near the conduction band. The crossing (+1/−1) doesn't depend on that, and lies 3.36 eV above the valence-band top. The level (−1/−3) takes more than one electron at once (negative U), and there the charge −2 lies 0.14 eV higher.", "At a charge of +1, it has 3 O at 2.00 to 2.29 Å and 3 N at 2.00 to 2.07 Å, where Zr had 3 O at 2.07 to 2.30 Å and 3 N at 2.13 to 2.17 Å. At a charge of −1, with two unpaired electrons and 78% of the atoms' spin on one Nb, it has 3 O at 2.10 to 2.38 Å and 3 N at 2.16 to 2.23 Å, where Zr had 3 O at 2.07 to 2.30 Å and 3 N at 2.13 to 2.17 Å. At a charge of −3, it has 2 O at 2.04 to 2.28 Å and 3 N at 2.20 to 2.42 Å, where Zr had 3 O at 2.07 to 2.30 Å and 3 N at 2.13 to 2.17 Å (of which 1 O is now 2.54 Å away), and lies 0.3 Å off the site. At a charge of 0 the defect has the localised electron. 68% of its orbital is on one Nb. The Nb's 3 bonds to O, of 2.00 to 2.29 Å, change by between −0.01 and +0.02 Å, and its 3 bonds to N, of 2.00 to 2.07 Å, lengthen by 0.09 Å.", "These energies put the crystal 3 meV per atom above its competing phases of other formulas, which is within the functional's error, so it is taken as level with them, which narrows the chemical potentials' range or fixes them.", "At a charge of 0 the defect can capture a hole from the valence-band top, which frees 3.09 eV. The atoms then move, by 1.0 amu^½ Å in mass-weighted distance, and give 0.67 eV to phonons, so the emission peaks at 2.42 eV. Of that relaxation, 0.25 eV is the correction for the cell's size, mostly for the ions' polarisation beyond it. The motion and its forces are only those within the cell. By the forces that set off that motion, the phonons' mean energy is 80 meV, and so the Huang–Rhys factor is 8.3. That makes the band 0.54 eV wide at half its height in the cold, and 0.57 eV at 300 K. The two states' parabolas cross 2.2 eV up, which is the classical barrier to capture without light. Any error in HSE06's gap passes into these energies. Stiff modes rule the phonons' mean energy, so the Huang–Rhys factor is a lower bound. This isn't the light of a transition within Nb's own d or f shells, which wasn't calculated. In our tests in GaN, this method's emission peaks were 0.15 to 0.9 eV too low.", "Where Nb has a partly filled d or f shell, its levels are less sure, since r²SCAN misplaces such a shell. That near the conduction-band bottom, and at so high a charge, (−1/−3) may not lie in the gap at all, given the error of the correction for the cell's size.", "These numbers aren't settled, and are only for information. Counted from the valence-band top, the runs put the level (0/−1) at 3.64 eV.", "N₂ and O₂ are taken as no richer than at 1000 K and 1 bar, and all else is at 0 K. With the Fermi level less than 1.51 eV above the valence-band top its energy is below zero, so it would form until it had pushed the Fermi level back.", "The level (−1/−3) lies inside r²SCAN's own conduction band, and would leave the gap if it moved with that edge to HSE06's. The charge 0 is stable by only 0.27 eV, which is within this method's error, so it may not be stable at all. Each charge's spin was chosen at a k-point that splits degenerate levels, and in PBEsol unless another came close there, so a higher one may be the true one. Only the nearest neighbours are listed, so longer bonds may be left out. HSE06 often makes so wide a gap too narrow, by a few tenths of an eV or, in the widest, by over 2 eV, so levels may lie further from one edge or both than is given, and one just inside the true gap may be missed. The edges' error also passes into the formation energies of charged states, and of those with a shallow or localised carrier."]}, "run_times": {"this_property": ["Our DFT code, r²SCAN single point (16 atoms, 48 k-points): 8 s on 4 vCPUs (AMD EPYC).", "Our DFT code, HSE06 single point with band energies (16 atoms, 24 k-points, bands at 4 k-points): 72 s on 16 vCPUs (AMD EPYC).", "Our DFT code, r²SCAN single point with band energies (16 atoms, 98 k-points, bands at 4 k-points): 15 s on 4 vCPUs (AMD EPYC).", "Our DFT code, r²SCAN DFPT Γ-point phonons, permittivity and Born charges with their ground state (16 atoms, 48 k-points, further k-points of its own for the field's response): 48 s on 16 vCPUs (AMD EPYC).", "pydefect, finite-size charge corrections, 33 runs: 2 to 6 s each on 4 vCPUs, summing to 1.8 min.", "Our DFT code, r²SCAN single point, 7 runs (80 atoms, 1 k-point): from 15 s to 59 s (charged cell) on 4 vCPUs (Intel Xeon), summing to 4.7 min.", "Our DFT code, r²SCAN single point with band energies (16 atoms, 98 k-points, bands at 15 k-points): 26 s on 4 vCPUs (Intel Xeon).", "Its runs, timed or not, include those on the perfect crystal, and any on an element, but not those behind its hull of competing phases."]}}